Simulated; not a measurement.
{"formula": "YNbNi", "space_group": "Pmmn", "property": "Bader charges", "method": {"name": "r²SCAN, with Bader's analysis of the density", "program": "our DFT code", "known_error": "In our tests on over 100 crystals, our DFT code's and VASP's mean charges of an element differed by 0.01 e in the median, and by about 0.3 e at most, in perchlorates, where our DFT code's match a calculation with all the electrons."}, "notes": ["A Bader charge is not an oxidation state: in a salt it's usually smaller, and in an alloy it also counts how the atoms share the space.", "Our own script averages the atoms' charges, and gives any maximum of the density on a bond between two like atoms of a non-metal or metalloid to those atoms.", "Electrons between the atoms, as in an electride, count as an atom's unless the density has a maximum there."], "values": {"mean_charges_e": {"Y": 1.45, "Nb": 0.19, "Ni": -1.65}, "mean_basin_volumes_Å3": {"Y": 16.9, "Nb": 18.4, "Ni": 23.0}}, "structure": {"origin_choice": 2, "cell": {"a": 3.364, "b": 4.321, "c": 8.011}, "sites": [["Y", "2a", 0.25, 0.25, 0.152], ["Nb", "2b", 0.25, 0.75, 0.4814], ["Ni", "2a", 0.25, 0.25, 0.758]], "relaxed_in": "r²SCAN", "starting_structure": "a calculated one from the Alexandria database"}, "ground_state": {"method": "r²SCAN", "program": "our DFT code", "energy_above_hull_meV_per_atom": 87, "magnetic_order": "none"}, "run_times": {"this_property": ["Our DFT code, r²SCAN single point with Bader charges (6 atoms, 792 k-points): 51 s on 4 vCPUs (Intel Xeon)."]}}